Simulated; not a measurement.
{"formula": "YbBr2", "space_group": "Pbca", "property": "infrared spectrum", "method": {"name": "r²SCAN+rVV10, from the harmonic vibrations at Γ and the Born charges, with the response to a field in r²SCAN", "program": "dft", "known_error": "In our tests of r²SCAN on 200 measured infrared and Raman lines of 41 crystals, half of the frequencies were within 1.6% and nine in ten within 7%, soft ones worst, but no intensity was compared with a measurement."}, "notes": ["By symmetry, the optical modes are 9Ag + 9B1g + 9B2g + 9B3g, seen in Raman spectra alone; 8B1u + 8B2u + 8B3u, seen in infrared spectra alone; and 9Au, seen in neither.", "Only a few kinds of bond are examined in naming a mode's motion, so it may also stretch others.", "The lines are at their harmonic, transverse frequencies. Stability away from Γ wasn't calculated. Intensities are areas, averaged over directions and for a mole of the formula as it's written. A relative one has the largest as 100, and is null where symmetry forbids the line. Brackets give the direction of the field that is absorbed. Only the main shares of the kinetic energy are given.", "The values leave out spin–orbit coupling.", "The remaining notes are on the crystal's structure and ground state.", "A real form can lie above another if it is made at high pressure or temperature. DFT can also misrank two forms, as r²SCAN puts rutile above anatase, and hcp Co above bcc.", "r²SCAN binds trivalent Yb too weakly, by about 0.6 eV for each Yb atom beyond its usual error, and divalent YbCl₂ by 0.4, in our tests against measurement.", "r²SCAN puts ytterbium's filled 4f states too high, so the real gap may be much wider than r²SCAN's.", "With spin–orbit coupling a gap in r²SCAN+rVV10 is usually too narrow, so it needn't be nearer the real one than the gap without."], "caution": "The crystal's structure or ground state is in some doubt; see the notes after the results.", "values": {"infrared_active_lines": 24, "strongest_line_cm-1": 109, "its_intensity_km_per_mol": 48.8, "total_intensity_km_per_mol": 217, "highest_polar_longitudinal_frequency_cm-1": 169, "lines": [{"frequency_cm-1": 30, "symmetry": "B2u (∥ b)", "relative_intensity": 0, "raman_active": false, "kinetic_energy": "Yb 60%, Br 40%"}, {"frequency_cm-1": 36, "symmetry": "Au", "relative_intensity": null, "raman_active": false, "kinetic_energy": "Yb 67%, Br 33%"}, {"frequency_cm-1": 39, "symmetry": "Ag", "relative_intensity": null, "raman_active": true, "kinetic_energy": "Br 57%, Yb 43%"}, {"frequency_cm-1": 41, "symmetry": "B2g", "relative_intensity": null, "raman_active": true, "kinetic_energy": "Yb 58%, Br 42%"}, {"frequency_cm-1": 48, "symmetry": "B2g", "relative_intensity": null, "raman_active": true, "kinetic_energy": "Yb 58%, Br 42%"}, {"frequency_cm-1": 50, "symmetry": "B1g", "relative_intensity": null, "raman_active": true, "kinetic_energy": "Yb 70%, Br 30%"}, {"frequency_cm-1": 51, "symmetry": "B3g", "relative_intensity": null, "raman_active": true, "kinetic_energy": "Yb 82%, Br 18%"}, {"frequency_cm-1": 51, "symmetry": "Au", "relative_intensity": null, "raman_active": false, "kinetic_energy": "Br 59%, Yb 41%"}, {"frequency_cm-1": 52, "symmetry": "B3u (∥ a)", "relative_intensity": 10, "raman_active": false, "kinetic_energy": "Br 91%"}, {"frequency_cm-1": 52, "symmetry": "B1u (∥ c)", "relative_intensity": 0, "raman_active": false, "kinetic_energy": "Yb 88%"}, {"frequency_cm-1": 53, "symmetry": "B1g", "relative_intensity": null, "raman_active": true, "kinetic_energy": "Yb 62%, Br 38%"}, {"frequency_cm-1": 55, "symmetry": "Ag", "relative_intensity": null, "raman_active": true, "kinetic_energy": "Yb 72%, Br 28%"}, {"frequency_cm-1": 56, "symmetry": "Au", "relative_intensity": null, "raman_active": false, "kinetic_energy": "Yb 83%, Br 17%"}, {"frequency_cm-1": 57, "symmetry": "Ag", "relative_intensity": null, "raman_active": true, "kinetic_energy": "Br 65%, Yb 35%"}, {"frequency_cm-1": 62, "symmetry": "B3g", "relative_intensity": null, "raman_active": true, "kinetic_energy": "Br 75%, Yb 25%"}, {"frequency_cm-1": 65, "symmetry": "B1u (∥ c)", "relative_intensity": 10, "raman_active": false, "kinetic_energy": "Br 57%, Yb 43%"}, {"frequency_cm-1": 68, "symmetry": "B2u (∥ b)", "relative_intensity": 20, "raman_active": false, "kinetic_energy": "Br 86%"}, {"frequency_cm-1": 68, "symmetry": "B2g", "relative_intensity": null, "raman_active": true, "kinetic_energy": "Br 53%, Yb 47%"}, {"frequency_cm-1": 70, "symmetry": "B1u (∥ c)", "relative_intensity": 4, "raman_active": false, "kinetic_energy": "Br 69%, Yb 31%"}, {"frequency_cm-1": 71, "symmetry": "B1g", "relative_intensity": null, "raman_active": true, "kinetic_energy": "Br 79%, Yb 21%"}, {"frequency_cm-1": 71, "symmetry": "B3g", "relative_intensity": null, "raman_active": true, "kinetic_energy": "Yb 64%, Br 36%"}, {"frequency_cm-1": 72, "symmetry": "B3u (∥ a)", "relative_intensity": 0, "raman_active": false, "kinetic_energy": "Yb 55%, Br 45%"}, {"frequency_cm-1": 73, "symmetry": "B1g", "relative_intensity": null, "raman_active": true, "kinetic_energy": "Br 51%, Yb 49%"}, {"frequency_cm-1": 77, "symmetry": "Au", "relative_intensity": null, "raman_active": false, "kinetic_energy": "Br 66%, Yb 34%"}, {"frequency_cm-1": 77, "symmetry": "B3u (∥ a)", "relative_intensity": 0, "raman_active": false, "kinetic_energy": "Br 54%, Yb 46%"}, {"frequency_cm-1": 81, "symmetry": "B2u (∥ b)", "relative_intensity": 0, "raman_active": false, "kinetic_energy": "Br 87%"}, {"frequency_cm-1": 81, "symmetry": "Ag", "relative_intensity": null, "raman_active": true, "kinetic_energy": "Br 85%"}, {"frequency_cm-1": 85, "symmetry": "B3g", "relative_intensity": null, "raman_active": true, "kinetic_energy": "Yb 88%"}, {"frequency_cm-1": 85, "symmetry": "B1g", "relative_intensity": null, "raman_active": true, "kinetic_energy": "Br 56%, Yb 44%"}, {"frequency_cm-1": 86, "symmetry": "Ag", "relative_intensity": null, "raman_active": true, "kinetic_energy": "Br 53%, Yb 47%"}, {"frequency_cm-1": 86, "symmetry": "B3u (∥ a)", "relative_intensity": 22, "raman_active": false, "kinetic_energy": "Br 75%, Yb 25%"}, {"frequency_cm-1": 90, "symmetry": "B2g", "relative_intensity": null, "raman_active": true, "kinetic_energy": "Br 52%, Yb 48%"}, {"frequency_cm-1": 91, "symmetry": "Au", "relative_intensity": null, "raman_active": false, "kinetic_energy": "Br 92%"}, {"frequency_cm-1": 94, "symmetry": "B2u (∥ b)", "relative_intensity": 27, "raman_active": false, "kinetic_energy": "Br 52%, Yb 48%"}, {"frequency_cm-1": 97, "symmetry": "B3u (∥ a)", "relative_intensity": 7, "raman_active": false, "kinetic_energy": "Br 76%, Yb 24%"}, {"frequency_cm-1": 97, "symmetry": "Ag", "relative_intensity": null, "raman_active": true, "kinetic_energy": "Br 88%", "motion": "stretches Yb–Br"}, {"frequency_cm-1": 100, "symmetry": "B3g", "relative_intensity": null, "raman_active": true, "kinetic_energy": "Br 96%"}, {"frequency_cm-1": 102, "symmetry": "B2g", "relative_intensity": null, "raman_active": true, "kinetic_energy": "Br 50%, Yb 50%", "motion": "stretches Yb–Br"}, {"frequency_cm-1": 103, "symmetry": "B1u (∥ c)", "relative_intensity": 10, "raman_active": false, "kinetic_energy": "Br 63%, Yb 37%", "motion": "stretches Yb–Br"}, {"frequency_cm-1": 103, "symmetry": "B2u (∥ b)", "relative_intensity": 0, "raman_active": false, "kinetic_energy": "Br 65%, Yb 35%", "motion": "stretches Yb–Br"}, {"frequency_cm-1": 106, "symmetry": "Ag", "relative_intensity": null, "raman_active": true, "kinetic_energy": "Yb 54%, Br 46%"}, {"frequency_cm-1": 107, "symmetry": "B1g", "relative_intensity": null, "raman_active": true, "kinetic_energy": "Br 96%"}, {"frequency_cm-1": 108, "symmetry": "B1u (∥ c)", "relative_intensity": 35, "raman_active": false, "kinetic_energy": "Br 86%", "motion": "stretches Yb–Br"}, {"frequency_cm-1": 109, "symmetry": "B3u (∥ a)", "relative_intensity": 100, "raman_active": false, "kinetic_energy": "Br 60%, Yb 40%", "motion": "stretches Yb–Br"}, {"frequency_cm-1": 112, "symmetry": "B3g", "relative_intensity": null, "raman_active": true, "kinetic_energy": "Br 84%, Yb 16%", "motion": "stretches Yb–Br"}, {"frequency_cm-1": 113, "symmetry": "Au", "relative_intensity": null, "raman_active": false, "kinetic_energy": "Br 65%, Yb 35%", "motion": "stretches Yb–Br"}, {"frequency_cm-1": 114, "symmetry": "B2u (∥ b)", "relative_intensity": 43, "raman_active": false, "kinetic_energy": "Yb 60%, Br 40%", "motion": "stretches Yb–Br"}, {"frequency_cm-1": 117, "symmetry": "B2g", "relative_intensity": null, "raman_active": true, "kinetic_energy": "Br 78%, Yb 22%", "motion": "stretches Yb–Br"}, {"frequency_cm-1": 120, "symmetry": "B1u (∥ c)", "relative_intensity": 51, "raman_active": false, "kinetic_energy": "Br 82%, Yb 18%", "motion": "stretches Yb–Br"}, {"frequency_cm-1": 121, "symmetry": "Au", "relative_intensity": null, "raman_active": false, "kinetic_energy": "Br 83%, Yb 17%", "motion": "stretches Yb–Br"}, {"frequency_cm-1": 122, "symmetry": "B1g", "relative_intensity": null, "raman_active": true, "kinetic_energy": "Br 79%, Yb 21%", "motion": "stretches Yb–Br"}, {"frequency_cm-1": 126, "symmetry": "B2u (∥ b)", "relative_intensity": 19, "raman_active": false, "kinetic_energy": "Br 90%"}, {"frequency_cm-1": 132, "symmetry": "B3u (∥ a)", "relative_intensity": 0, "raman_active": false, "kinetic_energy": "Br 67%, Yb 33%", "motion": "stretches Yb–Br"}, {"frequency_cm-1": 138, "symmetry": "B2g", "relative_intensity": null, "raman_active": true, "kinetic_energy": "Br 92%", "motion": "stretches Yb–Br"}, {"frequency_cm-1": 140, "symmetry": "Ag", "relative_intensity": null, "raman_active": true, "kinetic_energy": "Br 89%", "motion": "stretches Yb–Br"}, {"frequency_cm-1": 142, "symmetry": "B1g", "relative_intensity": null, "raman_active": true, "kinetic_energy": "Br 91%", "motion": "stretches Yb–Br"}, {"frequency_cm-1": 142, "symmetry": "B2g", "relative_intensity": null, "raman_active": true, "kinetic_energy": "Br 99%"}, {"frequency_cm-1": 142, "symmetry": "B1u (∥ c)", "relative_intensity": 44, "raman_active": false, "kinetic_energy": "Br 87%", "motion": "stretches Yb–Br"}, {"frequency_cm-1": 144, "symmetry": "B3g", "relative_intensity": null, "raman_active": true, "kinetic_energy": "Br 95%", "motion": "stretches Yb–Br"}, {"frequency_cm-1": 148, "symmetry": "B3u (∥ a)", "relative_intensity": 2, "raman_active": false, "kinetic_energy": "Br 84%, Yb 16%", "motion": "stretches Yb–Br"}, {"frequency_cm-1": 150, "symmetry": "B3g", "relative_intensity": null, "raman_active": true, "kinetic_energy": "Br 91%", "motion": "stretches Yb–Br"}, {"frequency_cm-1": 150, "symmetry": "Au", "relative_intensity": null, "raman_active": false, "kinetic_energy": "Br 86%", "motion": "stretches Yb–Br"}, {"frequency_cm-1": 152, "symmetry": "Ag", "relative_intensity": null, "raman_active": true, "kinetic_energy": "Br 89%", "motion": "stretches Yb–Br"}, {"frequency_cm-1": 154, "symmetry": "B2u (∥ b)", "relative_intensity": 38, "raman_active": false, "kinetic_energy": "Br 93%", "motion": "stretches Yb–Br"}, {"frequency_cm-1": 161, "symmetry": "B1u (∥ c)", "relative_intensity": 0, "raman_active": false, "kinetic_energy": "Br 96%", "motion": "stretches Yb–Br"}, {"frequency_cm-1": 162, "symmetry": "B3g", "relative_intensity": null, "raman_active": true, "kinetic_energy": "Br 92%", "motion": "stretches Yb–Br"}, {"frequency_cm-1": 163, "symmetry": "Au", "relative_intensity": null, "raman_active": false, "kinetic_energy": "Br 99%", "motion": "stretches Yb–Br"}, {"frequency_cm-1": 164, "symmetry": "B2g", "relative_intensity": null, "raman_active": true, "kinetic_energy": "Br 92%", "motion": "stretches Yb–Br"}, {"frequency_cm-1": 167, "symmetry": "B1g", "relative_intensity": null, "raman_active": true, "kinetic_energy": "Br 79%, Yb 21%", "motion": "stretches Yb–Br"}]}, "structure": {"cell": {"a": 6.985, "b": 13.496, "c": 7.279}, "sites": [["Yb", "8c", 0.223, 0.1097, 0.0517], ["Br", "8c", 0.0068, 0.0346, 0.7316], ["Br", "8c", 0.1615, 0.7039, 0.3918]], "relaxed_in": "r²SCAN+rVV10", "starting_structure": "a calculated one from the Materials Project"}, "ground_state": {"method": "r²SCAN+rVV10", "program": "dft", "energy_above_hull_meV_per_atom": 11, "magnetic_order": "none"}, "notes_on_the_results": {"notes": ["The Born charges, as means over directions and each element's atoms, are 2.45 for Yb and −1.22 for Br. A line's dipole needn't follow from the mean Born charges, since their principal values run from −1.68 to −0.74 for Br.", "The remaining notes are on the crystal's structure and ground state.", "The crystal lies 11 meV per atom above another structure of this formula, one built by analogy with a form of YbI₂, in space group P-3m1.", "The ground state's band edges weren't searched for again with spin–orbit coupling, so its gap with that may be too wide."]}, "run_times": {"this_property": ["r²SCAN+rVV10 finite-difference Γ-point phonons with their ground state (24 atoms, 36 k-points): 18 min on 16 vCPUs (AMD EPYC).", "r²SCAN DFPT permittivity and Born charges with their ground state (24 atoms, 36 k-points, 144-point k-mesh for the field's response in a reduced basis): 7.0 min on 16 vCPUs (AMD EPYC).", "Together these used 6.5 vCPU-hours."]}}